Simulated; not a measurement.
{"material": "amorphous SiO₂/largely crystalline HfO₂ with an oxide layer of 75% Sr and 25% Y", "family": "dipole layers between amorphous silica and largely crystalline hafnia", "design": {"dopant": "Y", "codopant": "Sr", "share": 75}, "added_cations_1e14_per_cm2": {"Sr": 5.44, "Y": 1.81}, "method": "Learned potentials made this structure. NEP89 quenched the two films, and PET-MAD relaxed them, and then, with every mass set to 25 u, melted the middle of the stack at 5000 K, held it at 3200 K for 4.5 ps, cooled it to 1400 K in 9 ps and then to 100 K, and relaxed it. r²SCAN at 500 eV (PAW, Γ point, dipole correction) then relaxed it for up to 12 steps, towards 0.12 eV/Å. Atoms tagged 0 stayed where the potentials put them, and those tagged 2 moved as one body. The undoped stacks' and crystalline oxides' values were calculated beforehand in the DFT code, with the same PAW files. A threshold shift is the vacuum step of a blank, which is the same stack with a layer of HfO₂, less this stack's.", "check_against_measurements": "This method missed its check: for six elements, differences between mean shifts were 0.32 V off, where 0.25 was allowed and predicting no change gives 0.44. That supports a large change's direction, and not its size. The other quantities are unchecked. Measured with Sr alone, in other stacks: the most negative of five caps of unknown dose (Kirsch et al., Applied Physics Letters, 2008), whose shifts were 0.25 to 0.6 V in size (Sivasubramani et al., VLSI Symposium 2007). Measured with Y alone, in other stacks: −0.14 V for 0.1 nm of its oxide, and −0.22 V for 0.7 nm (Zheng et al., IEEE Transactions on Electron Devices, 2022).", "limits": "There is no silicon channel, gate metal or fixed charge, and the layer was put at the interface by hand. The potentials have no explicit long-range electrostatics. PET-MAD's energies favour large dipoles more than r²SCAN's do, so it probably exaggerates differences between layers. The slab's free faces can set its gap. The melt's height is fixed by an assumed volume for each oxide, which the added thickness mostly repeats.", "note": "This is one small glass. Its step scatters from glass to glass by 0.6 to 1.2 V, depending on the layer, so only the mean of many is a prediction. A state's shares are as the DFT code divides it among the atoms, and another division would give other shares.", "zero_of_the_shifts": "The blank only adds HfO₂ to HfO₂, which should shift nothing, yet its vacuum step lies 0.26 ± 0.05 V from that of the stack with no layer, for an unknown cause. So the zero of these shifts is unsure by about that much, and those from the blank were mostly more negative than the measured ones.", "threshold_shift_of_all_cells_V": {"mean": -1.021, "standard_error": 0.069, "cells": 126, "mean_from_the_stack_with_no_layer": -0.76}, "r2SCAN": {"vacuum_step_hafnia_less_silica_eV": -0.178, "slab_gap_eV": 4.16, "highest_filled_state_shares": {"Si": 0.03, "O": 0.95, "Hf": 0.01, "Y": 0.0, "Sr": 0.02}, "lowest_empty_state_shares": {"Si": 0.21, "O": 0.64, "Hf": 0.04, "Y": 0.07, "Sr": 0.04}, "threshold_shift_V": -1.07, "largest_force_left_eV_per_angstrom": 0.489, "dopants": {"Sr": {"effective_coordination_number": 4.82, "oxygen_bond_angstrom": 2.486, "share_of_its_oxygens_on_Si": 0.45, "share_of_its_oxygens_on_Hf": 0.68}, "Y": {"effective_coordination_number": 4.13, "oxygen_bond_angstrom": 2.221, "share_of_its_oxygens_on_Si": 0.44, "share_of_its_oxygens_on_Hf": 0.56}}, "Si_O_Si_bridges": 41, "oxygens_on_one_Si": 14, "O_O_bonds": 0}, "structure_from_the_learned_potentials": {"cell_angstrom": [10.5, 10.5, 29.0], "elements": "Si O O O O O O Si O Si O O Si O Si Si O O O O O O O Si O Si Si Si O Si O O Si O Si O O O Si Si O O O O O O Si Si O O O O O O Si Si O O O O O Si Si O O O O Si O Si O Si Hf O O Hf O O Hf Hf Hf O O Hf O O Hf O O O O O O Hf Hf O O Hf O O O O O O O O Hf O O Hf O O Hf Hf O O Hf O O O O O O Hf O Hf O O O Hf O O O Hf Hf Hf Hf O O O O O Hf Hf Y Sr O Sr Sr O O O O O Sr O Sr O O Y Sr", "tags": "11101010101011101001100101010110001111101001011000011100110100110100000121111222111222112121221211121112111222122122121122212111121221212121222211111111111111111", "positions_angstrom": [[3.559, 1.475, 13.265], [1.112, 10.398, 11.228], [2.439, 7.992, 11.578], [4.388, 4.452, 6.064], [9.817, 0.523, 13.159], [7.135, 4.186, 5.996], [0.052, 2.402, 11.638], [8.097, 5.47, 6.372], [3.93, 10.453, 13.733], [2.338, 1.19, 5.808], [5.982, 1.095, 9.823], [5.652, 2.505, 7.441], [5.177, 6.236, 8.959], [9.773, 7.965, 9.649], [9.953, 6.656, 13.911], [0.326, 8.301, 8.433], [6.634, 10.404, 14.136], [5.387, 7.601, 8.041], [7.51, 8.94, 6.974], [5.474, 9.024, 12.094], [6.381, 6.738, 13.001], [2.685, 3.723, 7.776], [7.8, 0.941, 7.565], [0.752, 3.464, 10.612], [9.202, 10.196, 5.419], [5.332, 9.588, 13.606], [0.176, 9.542, 5.75], [2.237, 9.295, 10.695], [9.549, 5.746, 5.671], [4.376, 1.029, 10.371], [8.307, 5.847, 10.52], [5.148, 8.707, 5.779], [6.307, 1.23, 8.213], [0.181, 9.492, 7.365], [0.595, 0.993, 12.344], [3.936, 2.511, 14.382], [1.688, 8.632, 9.259], [3.614, 5.971, 9.11], [8.771, 4.679, 9.434], [5.132, 10.328, 6.036], [8.714, 5.782, 14.434], [1.743, 5.409, 5.836], [5.978, 4.854, 8.277], [2.02, 4.212, 11.189], [0.517, 6.892, 7.643], [3.569, 2.007, 9.398], [6.248, 7.619, 11.702], [0.481, 6.482, 6.069], [0.49, 7.967, 5.283], [2.345, 2.781, 5.35], [3.814, 0.568, 5.49], [5.683, 6.709, 10.451], [3.61, 10.109, 10.354], [10.41, 4.707, 9.897], [2.765, 4.144, 6.206], [6.256, 7.944, 6.711], [8.199, 3.244, 9.678], [10.374, 9.05, 17.376], [8.501, 5.274, 7.947], [4.35, 1.668, 11.854], [6.557, 0.323, 5.373], [7.849, 10.387, 6.304], [0.546, 8.649, 15.958], [7.7, 8.283, 11.181], [1.267, 0.123, 5.178], [0.939, 2.422, 9.369], [5.297, 0.058, 7.661], [2.272, 2.344, 8.521], [1.971, 1.234, 7.391], [5.749, 4.013, 6.887], [7.004, 6.656, 6.092], [8.948, 7.297, 10.927], [10.023, 2.184, 23.386], [0.366, 4.177, 16.276], [6.956, 5.653, 17.715], [0.425, 5.684, 19.745], [10.106, 0.422, 19.38], [3.625, 3.933, 23.813], [2.182, 7.431, 22.291], [4.773, 5.681, 23.379], [2.964, 3.943, 18.414], [4.248, 7.619, 16.956], [9.245, 1.607, 15.761], [10.021, 5.683, 23.395], [6.023, 5.682, 21.794], [6.065, 0.431, 23.761], [0.496, 2.173, 19.743], [1.929, 3.91, 20.18], [8.873, 7.434, 23.822], [1.991, 0.494, 20.194], [8.876, 0.44, 23.821], [7.798, 2.31, 12.528], [8.874, 3.932, 23.817], [4.772, 9.179, 23.385], [0.613, 9.086, 19.429], [0.772, 9.176, 21.81], [6.854, 9.042, 17.772], [8.019, 1.387, 14.182], [4.371, 2.502, 18.564], [0.816, 3.935, 23.76], [7.351, 7.407, 20.199], [3.942, 0.425, 16.653], [9.987, 3.904, 19.304], [3.3, 9.18, 21.997], [10.029, 7.393, 19.494], [4.906, 0.215, 19.585], [3.347, 7.197, 18.65], [8.552, 2.184, 21.998], [0.816, 0.433, 23.76], [7.438, 7.433, 22.288], [6.874, 2.915, 15.025], [3.625, 7.431, 23.812], [10.024, 9.183, 23.397], [6.265, 5.799, 19.516], [8.551, 9.185, 22.01], [3.297, 5.682, 21.996], [3.265, 0.592, 18.621], [0.779, 2.182, 21.804], [1.783, 2.123, 18.13], [7.36, 0.442, 20.12], [0.771, 5.686, 21.808], [3.304, 2.18, 22.003], [6.066, 3.938, 23.76], [6.177, 2.036, 19.59], [3.625, 0.429, 23.816], [6.313, 9.117, 19.621], [2.468, 9.199, 18.261], [4.294, 5.314, 18.987], [6.912, 3.91, 20.106], [7.439, 0.434, 22.293], [1.948, 7.421, 20.164], [8.55, 5.684, 22.007], [6.065, 7.428, 23.756], [1.695, 5.432, 15.885], [7.436, 3.935, 22.288], [3.406, 9.106, 15.934], [4.772, 2.182, 23.392], [9.984, 8.051, 14.862], [6.026, 2.188, 21.809], [3.248, 4.171, 16.404], [0.815, 7.434, 23.769], [6.026, 9.178, 21.803], [2.187, 3.931, 22.287], [2.188, 0.43, 22.289], [2.023, 6.222, 10.403], [1.108, 1.875, 15.641], [4.901, 7.653, 19.698], [8.446, 1.165, 10.684], [8.492, 0.215, 17.597], [1.754, 7.529, 16.15], [4.919, 8.498, 14.723], [1.764, 5.707, 18.126], [6.869, 2.103, 17.76], [1.91, 1.469, 13.185], [8.493, 3.909, 16.795], [0.899, 5.924, 14.1], [6.719, 7.363, 15.986], [9.858, 7.08, 12.266], [1.505, 9.872, 15.446], [5.12, 2.48, 16.202], [7.17, 4.529, 12.965]]}, "structure_after_r2SCAN": {"cell_angstrom": [10.5, 10.5, 29.0], "elements": "Si O O O O O O Si O Si O O Si O Si Si O O O O O O O Si O Si Si Si O Si O O Si O Si O O O Si Si O O O O O O Si Si O O O O O O Si Si O O O O O Si Si O O O O Si O Si O Si Hf O O Hf O O Hf Hf Hf O O Hf O O Hf O O O O O O Hf Hf O O Hf O O O O O O O O Hf O O Hf O O Hf Hf O O Hf O O O O O O Hf O Hf O O O Hf O O O Hf Hf Hf Hf O O O O O Hf Hf Y Sr O Sr Sr O O O O O Sr O Sr O O Y Sr", "tags": "11101010101011101001100101010110001111101001011000011100110100110100000121111222111222112121221211121112111222122122121122212111121221212121222211111111111111111", "positions_angstrom": [[3.668, 1.396, 13.134], [1.184, 10.439, 11.132], [2.564, 8.086, 11.655], [4.388, 4.452, 6.064], [9.988, 0.442, 13.154], [7.135, 4.186, 5.996], [0.062, 2.38, 11.636], [8.097, 5.47, 6.372], [3.981, 10.34, 13.43], [2.338, 1.19, 5.808], [6.032, 1.074, 9.806], [5.652, 2.505, 7.441], [5.215, 6.242, 8.996], [9.676, 8.04, 9.566], [10.249, 6.236, 13.549], [0.326, 8.301, 8.433], [6.559, 10.271, 14.27], [5.387, 7.601, 8.041], [7.51, 8.94, 6.974], [5.64, 8.832, 12.124], [6.382, 6.425, 13.034], [2.685, 3.723, 7.776], [7.8, 0.941, 7.565], [0.778, 3.43, 10.603], [9.202, 10.196, 5.419], [5.324, 9.439, 13.587], [0.176, 9.542, 5.75], [2.309, 9.304, 10.683], [9.549, 5.746, 5.671], [4.418, 1.02, 10.294], [8.385, 5.798, 10.473], [5.148, 8.707, 5.779], [6.307, 1.23, 8.213], [0.181, 9.492, 7.365], [0.691, 0.989, 12.295], [4.185, 2.347, 14.252], [1.669, 8.564, 9.32], [3.664, 6.005, 9.267], [8.815, 4.631, 9.402], [5.132, 10.328, 6.036], [9.025, 5.232, 13.681], [1.743, 5.409, 5.836], [5.978, 4.854, 8.277], [2.073, 4.124, 11.165], [0.517, 6.892, 7.643], [3.605, 1.986, 9.323], [6.399, 7.416, 11.802], [0.481, 6.482, 6.069], [0.49, 7.967, 5.283], [2.345, 2.781, 5.35], [3.814, 0.568, 5.49], [5.875, 6.671, 10.433], [3.685, 10.086, 10.281], [10.44, 4.624, 9.838], [2.765, 4.144, 6.206], [6.256, 7.944, 6.711], [8.178, 3.223, 9.68], [10.426, 8.571, 17.165], [8.501, 5.274, 7.947], [4.392, 1.732, 11.726], [6.557, 0.323, 5.373], [7.849, 10.387, 6.304], [0.55, 8.131, 15.742], [7.911, 8.07, 11.48], [1.267, 0.123, 5.178], [0.945, 2.358, 9.378], [5.297, 0.058, 7.661], [2.272, 2.344, 8.521], [1.971, 1.234, 7.391], [5.749, 4.013, 6.887], [7.004, 6.656, 6.092], [9.105, 7.198, 10.879], [10.127, 1.617, 23.171], [0.466, 3.757, 15.919], [6.988, 5.111, 17.497], [0.537, 5.133, 19.536], [10.199, -0.13, 19.176], [3.729, 3.366, 23.597], [2.286, 6.864, 22.076], [4.877, 5.114, 23.164], [3.068, 3.391, 18.223], [4.186, 6.886, 16.656], [9.298, 1.172, 15.706], [10.125, 5.116, 23.179], [6.127, 5.115, 21.579], [6.169, -0.136, 23.545], [0.587, 1.616, 19.544], [2.011, 3.356, 19.98], [8.977, 6.867, 23.606], [2.08, -0.083, 19.973], [8.98, -0.127, 23.605], [7.739, 1.85, 12.337], [8.978, 3.365, 23.601], [4.876, 8.612, 23.169], [0.718, 8.548, 19.214], [0.876, 8.61, 21.594], [6.858, 8.493, 17.528], [8.069, 1.109, 14.078], [4.489, 1.964, 18.392], [0.92, 3.368, 23.544], [7.462, 6.843, 19.975], [3.936, -0.052, 16.468], [10.088, 3.352, 19.078], [3.404, 8.613, 21.782], [10.154, 6.844, 19.241], [5.021, -0.338, 19.388], [3.449, 6.593, 18.464], [8.656, 1.617, 21.782], [0.92, -0.134, 23.544], [7.542, 6.866, 22.072], [7.06, 2.657, 14.896], [3.728, 6.864, 23.596], [10.128, 8.616, 23.181], [6.357, 5.238, 19.317], [8.655, 8.618, 21.795], [3.401, 5.115, 21.78], [3.388, 0.09, 18.442], [0.883, 1.615, 21.588], [1.878, 1.6, 17.946], [7.473, -0.126, 19.896], [0.875, 5.119, 21.592], [3.407, 1.613, 21.787], [6.17, 3.371, 23.544], [6.288, 1.476, 19.395], [3.729, -0.138, 23.6], [6.424, 8.554, 19.405], [2.613, 8.654, 18.035], [4.383, 4.75, 18.851], [7.037, 3.352, 19.892], [7.543, -0.133, 22.077], [2.052, 6.864, 19.945], [8.654, 5.118, 21.791], [6.168, 6.861, 23.54], [1.862, 4.952, 15.656], [7.54, 3.368, 22.072], [3.339, 8.572, 15.896], [4.876, 1.614, 23.176], [10.022, 7.519, 14.638], [6.13, 1.621, 21.594], [3.362, 3.667, 16.257], [0.919, 6.867, 23.554], [6.13, 8.61, 21.587], [2.291, 3.364, 22.071], [2.292, -0.137, 22.073], [2.128, 6.222, 10.682], [1.134, 1.346, 15.521], [5.018, 7.103, 19.442], [8.648, 1.047, 10.445], [8.542, -0.346, 17.392], [1.715, 7.009, 16.019], [4.849, 8.304, 14.622], [1.857, 5.131, 17.922], [6.979, 1.568, 17.568], [2.016, 1.455, 13.117], [8.63, 3.412, 16.737], [1.235, 5.61, 13.799], [6.545, 6.801, 15.736], [10.318, 6.89, 11.939], [1.535, 9.329, 15.209], [5.298, 2.002, 16.039], [7.2, 4.151, 12.608]]}, "run_times": ["melt and quench of 2 cells with the learned potential PET-MAD, 64 runs (161 atoms): 2,506 to 7,075 s each on 4 vCPUs (AMD EPYC, Intel Xeon).", "r²SCAN relaxation, 128 runs (161 atoms): 135 to 1,122 s each on 16 vCPUs (AMD EPYC, Intel Xeon).", "HSE06 single point, 4 runs (161 atoms): 545 to 1,214 s each on 16 vCPUs (AMD EPYC, Intel Xeon)."]}